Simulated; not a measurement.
{"formula": "LaSnF7", "space_group": "P2_1/c", "property": "orbital make-up of the electronic states", "method": {"name": "r²SCAN, with Löwdin's projections of the states", "program": "our DFT code", "known_error": "In our tests on 61 crystals, our DFT code and VASP agreed within 0.05 eV on a centre and 1 point on a share nine times in ten, but another choice of orbitals often changes a share by 10 to 60% of itself, and typically moves a centre by 0.1 eV, or by 0.3 for an early metal's d and 0.7 for a metal's p."}, "notes": ["Our DFT code projects the states on free atoms' orbitals, made orthogonal by Löwdin's method, and our own script averages over energy, so counts and shares are approximate.", "A shell's centre is the mean energy of the middle 80% of its filled states, over all its element's atoms, and its marks are the means around their 10% and 90% points. Its count includes its share of the bonds, so a formally empty shell has one too.", "What a shell has below the lowest energy that is counted, as in the 2s bands of N, O and F, is left out, so its count can be short.", "Energies are from the valence-band top, and states are counted down to −12 eV, or −17 for Sn 5s. A shell may have gaps between its marks, so its centre is a mean and needn't be a level. Weight in a distant band can pull a mark far out, and the centre too.", "The shares of the highest filled and the lowest empty state are means over any states that are degenerate with them. Those within 0.3 eV can differ, since a flatter band nearby can outweigh that state.", "The rest of the states lies in shells that aren't named, such as most elements' outer s, or in no orbital, as between the atoms. At the lowest empty state it is so large that the named shells are a poor description. Most metals' empty p shells aren't projected on, so their neighbours' counts and shares take in part of that weight.", "The d shell of La is wide enough to take in part of the neighbours' states, so its weight in the filled states can be too high.", "The f shell of La is empty in the free atom, so its count is mixed in from other states, and its weight in the filled states depends much on the projection.", "r²SCAN puts the empty f levels of La too low, so their share of the lowest empty states can be too high.", "These states are calculated without spin–orbit coupling, which would split Sn 5p.", "The remaining notes are on the crystal's structure and ground state.", "The gap of a halide in r²SCAN is typically 25 to 35% too narrow, by our tests."], "structure": {"cell": {"a": 9.32, "b": 5.746, "c": 12.536, "beta": 118.23}, "sites": [["La", "4e", 0.1889, 0.2409, 0.2645], ["Sn", "4e", 0.2734, 0.7446, 0.0424], ["F", "4e", 0.0342, 0.7387, 0.9484], ["F", "4e", 0.037, 0.6008, 0.7313], ["F", "4e", 0.2592, 0.5523, 0.1678], ["F", "4e", 0.2697, 0.0219, 0.1335], ["F", "4e", 0.2833, 0.0414, 0.4585], ["F", "4e", 0.2878, 0.5571, 0.4196], ["F", "4e", 0.4876, 0.2344, 0.363]], "relaxed_in": "r²SCAN", "starting_structure": "a calculated one from the Materials Project"}, "values": {"filled_shells": {"La 5d": {"electrons_per_atom": 0.8, "centre_eV": -1.93, "lower_mark_eV": -3.4, "upper_mark_eV": -0.7}, "La 4f": {"electrons_per_atom": 0.2, "centre_eV": -1.17, "lower_mark_eV": -2.8, "upper_mark_eV": -0.3}, "Sn 5s": {"electrons_per_atom": 0.5, "centre_eV": -5.35, "lower_mark_eV": -5.5, "upper_mark_eV": -5.2}, "Sn 5p": {"electrons_per_atom": 0.6, "centre_eV": -3.08, "lower_mark_eV": -3.3, "upper_mark_eV": -1.8}, "F 2p": {"electrons_per_atom": 5.6, "centre_eV": -1.31, "lower_mark_eV": -3.3, "upper_mark_eV": -0.4}}, "shares_within_0.3_eV_of_the_valence_band_top_percent": {"F 2p": 98, "La 5d": 1, "La 4f": 1, "the rest": 1}, "shares_within_0.3_eV_of_the_conduction_band_bottom_percent": {"Sn 5s": 43, "F 2p": 18, "La 4f": 4, "La 5d": 4, "the rest": 30}, "shares_of_the_highest_filled_state_percent": {"F 2p": 98, "the rest": 1}, "shares_of_the_lowest_empty_state_percent": {"Sn 5s": 40, "F 2p": 16, "La 4f": 1, "La 5d": 1, "the rest": 41}}, "ground_state": {"method": "r²SCAN", "program": "our DFT code", "energy_above_hull_meV_per_atom": 0, "magnetic_order": "none"}, "run_times": {"this_property": ["Our DFT code, r²SCAN single point with density of states (36 atoms, 45 k-points, 350-point k-mesh for the density of states): 78 s on 16 vCPUs (AMD EPYC)."]}}